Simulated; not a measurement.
{"formula": "CuNbO3", "space_group": "C2/m", "property": "surface energy and band edges", "of": {"face": "(1 1 0)", "termination": "O, with O at 0.39 Å and Cu at 0.55 Å beneath it as cut"}, "method": {"name": "r²SCAN on a slab, with HSE06 for the band edges that are marked so", "program": "dft", "known_error": "In our tests on ten faces, ionisation energies were on average 0.4 eV off in HSE06 and 0.8 in r²SCAN, and up to 1.1 and 1.7 too low (MgO), and seven faces' affinities 0.3 and 0.4 eV off on average, and up to 0.9 and 1.2; the surface energy is untested."}, "notes": ["The band edges are the crystal's own, and leave out the face's states in the gap.", "The cut breaks 9.3 Nb–O (2.06 to 2.15 Å) bonds per nm², for the two new faces together.", "The slab is bare and stoichiometric. A learned potential (PET-OMat) chose its cut and starting positions, from which r²SCAN relaxed it, with its middle held. A reconstruction may have been missed.", "The remaining notes are on the crystal's structure and ground state.", "r²SCAN binds monovalent Cu in oxides too weakly against divalent Cu and the metal, by about 0.1 eV for each Cu atom in our test against measurement. So it makes Cu₂O unstable against CuO and Cu, though the real one is stable.", "r²SCAN puts Cu's and Ag's filled d levels too high, so such a compound's gap is typically 0.8 to 1.5 eV too narrow, and can close."], "values": {"surface_energy_J_per_m2": 0.63, "ionisation_energy_eV": 5.81, "electron_affinity_eV": 4.57, "ionisation_energy_hse06_eV": 6.59, "electron_affinity_hse06_eV": 4.38, "gap_at_face_eV": 0.56, "filled_surface_states_above_valence_top_eV": 0.67, "tensile_surface_stress_averaged_over_directions_N_per_m": 0.7, "outer_atoms_move_out_from_slab_middle_A": {"O": 0.07}}, "structure": {"cell": {"a": 9.544, "b": 8.55, "c": 6.745, "beta": 90.47}, "sites": [["Cu", "4g", 0, 0.1536, 0], ["Cu", "4i", 0.2185, 0, 0.2057], ["Nb", "4h", 0, 0.2014, 0.5], ["Nb", "4i", 0.252, 0, 0.7297], ["O", "4i", 0.1287, 0, 0.4435], ["O", "4i", 0.3161, 0, 0.9803], ["O", "8j", 0.0956, 0.1635, 0.761], ["O", "8j", 0.131, 0.3381, 0.3913]], "relaxed_in": "r²SCAN", "starting_structure": "a measured one from the Crystallography Open Database", "slab": {"atoms": 60, "thickness_A": 19.1, "surface_cell": {"a": 6.41, "b": 6.75, "gamma": 90.4}}}, "ground_state": {"method": "r²SCAN", "program": "dft", "energy_above_hull_meV_per_atom": 32, "magnetic_order": "none"}, "notes_on_the_results": {"notes": ["Another cut of this face gives 0.6 J/m²."]}, "run_times": {"this_property": ["The learned potential PET-OMat, screening and relaxations of candidate slabs, 4 runs: from 3.0 min (at most 128 atoms, 1 face) to 17 min (at most 128 atoms, 14 faces) on 16 vCPUs, summing to 30 min.", "r²SCAN relaxation in a fixed cell, 7 runs (cell with vacuum): from 98 s (40 atoms, 9 k-points, 7 steps) to 23 min (120 atoms, 4 k-points, 12 steps) on 16 vCPUs (AMD EPYC), summing to 45 min.", "r²SCAN single point, 11 runs: from 10 s (40 atoms, 36 k-points) to 2.4 min (120 atoms, 9 k-points, cell with vacuum) on 16 vCPUs, summing to 10 min.", "r²SCAN single point, 3 runs: from 13 s (20 atoms, 48 k-points) to 40 s (40 atoms, 4 k-points, cell with vacuum) on 4 vCPUs (AMD EPYC), summing to 84 s.", "r²SCAN single point with band energies, 3 runs (cell with vacuum): from 97 s (60 atoms, 12 k-points, bands at 20 k-points) to 7.8 min (120 atoms, 9 k-points, bands at 14 k-points) on 16 vCPUs (AMD EPYC), summing to 12 min.", "r²SCAN single point with band energies, 2 runs (20 atoms, bands at 1 k-point): 9 s (30 k-points) and 27 s (75 k-points) on 4 vCPUs (AMD EPYC).", "HSE06 single point with band energies (20 atoms, 75 k-points, bands at 5 k-points): 3.8 min on 16 vCPUs (Intel Xeon).", "HSE06 single point, 2 runs (40 atoms, cell with vacuum): 6.8 min (4 k-points) and 16 min (9 k-points) on 16 vCPUs (AMD EPYC).", "HSE06 single point (80 atoms, 4 k-points, cell with vacuum): 2.2 h on 32 vCPUs (AMD EPYC).", "Together these used 105 vCPU-hours.", "These runs were for 4 cuts of its faces together."]}}